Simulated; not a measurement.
{"formula": "BaAu2Sb2", "space_group": "P2_1/m", "property": "surface energy and work function", "of": {"face": "(1 0 0)", "termination": "Sb, with BaAuSb at 0.28 Å beneath it as cut"}, "method": {"name": "r²SCAN+rVV10 on a slab", "program": "dft", "known_error": "In our r²SCAN tests, work functions were 0.2 eV too low on average and up to 0.7 (37 faces of 16 crystals), and five elements' mean surface energies within 21% of measurement; compounds' are untested."}, "notes": ["The surface stress is rough: in our test on one face of a metal, it went from 0.8 to 1.9 N/m with the mesh and the thickness.", "The slab is bare and stoichiometric. A learned potential (PET-OMat) chose its cut and starting positions, from which r²SCAN+rVV10 relaxed it. A reconstruction may have been missed, and no other thickness was tried.", "The values leave out spin–orbit coupling."], "values": {"surface_energy_J_per_m2": 0.69, "work_function_eV": 4.03, "tensile_surface_stress_averaged_over_directions_N_per_m": 1.8, "outer_atoms_move_out_from_slab_middle_A": {"Sb": 0.1}}, "structure": {"cell": {"a": 4.938, "b": 4.844, "c": 10.983, "beta": 90.99}, "sites": [["Ba", "2e", 0.2392, 0.25, 0.2442], ["Au", "2e", 0.2488, 0.25, 0.6301], ["Au", "2e", 0.8093, 0.25, 0.0019], ["Sb", "2e", 0.3029, 0.25, 0.8764], ["Sb", "2e", 0.7478, 0.25, 0.5007]], "relaxed_in": "r²SCAN+rVV10", "starting_structure": "a calculated one from the Materials Project", "slab": {"atoms": 30, "thickness_A": 14.8, "surface_cell": {"a": 4.84, "b": 10.98, "gamma": 90.0}}}, "ground_state": {"method": "r²SCAN+rVV10", "program": "dft", "energy_above_hull_meV_per_atom": 0, "magnetic_order": "none"}, "notes_on_the_results": {"notes": ["The cut breaks 11.3 Ba–Au (3.75 to 3.91 Å), 11.3 Ba–Sb (3.58 to 3.74 Å) and 7.5 Au–Sb (2.83 to 2.87 Å) bonds per nm², for the two new faces together.", "Another cut of this face gives 0.71 J/m²."]}, "run_times": {"this_property": ["The learned potential PET-OMat, first guess at the structure, which DFT may not use (10 atoms): 17 s on 4 vCPUs (AMD EPYC).", "The learned potential PET-OMat, screening and relaxations of candidate slabs, 3 runs (at most 112 atoms): from 35 s (1 face) to 6.6 min (15 faces) on 16 vCPUs, summing to 8.0 min.", "r²SCAN+rVV10 relaxation in a fixed cell, 5 runs (cell with vacuum): from 29 s (10 atoms, 64 k-points, 5 steps) to 2.1 min (40 atoms, 18 k-points, 7 steps) on 16 vCPUs (AMD EPYC), summing to 6.1 min.", "r²SCAN+rVV10 single point, 9 runs: from 25 s (10 atoms, 132 k-points, cell with vacuum) to 91 s (40 atoms, 40 k-points, cell with vacuum) on 16 vCPUs (AMD EPYC), summing to 7.2 min.", "Together these used 5.7 vCPU-hours.", "These runs were for 5 cuts of its faces together."]}}